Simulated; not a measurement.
{"formula": "AgGeS2", "space_group": "Pmn2_1", "property": "lattice thermal conductivity", "of": {"temperature_K": 300}, "method": {"name": "harmonic phonons by finite displacements in r²SCAN", "program": "Our DFT code for the forces and phonopy 4.13 for the interpolation, with our own scripts for the force constants and sums", "known_error": "In our tests of r²SCAN, 11 of 136 crystals with a measured structure had an imaginary mode, and in 7 crystals whose lowest mode was at 20i to 73i cm⁻¹, VASP's lay within 9 cm⁻¹ of it."}, "notes": ["The electrons are smeared by 0.15 eV, which weakens any anomaly that comes from the Fermi surface.", "In a metal an imaginary mode can depend on the functional: in our test on a compound without moments, one of about 70i cm⁻¹ in r²SCAN was a real 75 in PBEsol.", "The k-points can move a metal's low modes far: in our tests a denser mesh raised one by half in one metal, and made a large imaginary one real in another.", "Wavevectors q are in the reciprocal axes of the conventional cell."], "caution": "Some of these results are doubtful; see the notes after them.", "values": {"conductivity_W_per_m_K": null}, "structure": {"cell": {"a": 4.599, "b": 7.827, "c": 4.834}, "sites": [["Ag", "2a", 0, 0.1326, 0], ["Ge", "2a", 0, 0.6204, 0.0307], ["S", "2a", 0, 0.392, 0.3576], ["S", "2a", 0, 0.8546, 0.2871]], "relaxed_in": "r²SCAN", "starting_structure": "a calculated one from the Alexandria database"}, "ground_state": {"method": "r²SCAN", "program": "our DFT code", "energy_above_hull_meV_per_atom": 104, "magnetic_order": "none"}, "notes_on_the_results": {"notes": ["No conductivity was calculated, since the Boltzmann equation needs every phonon to be real.", "The imaginary modes weren't calculated again with more k-points, although too few can make one where the bands are steep.", "There are imaginary modes at 4 of the 8 wavevectors that were calculated. The lowest calculated mode is 148i cm⁻¹ at q = (1/2, 1/2, 0). It has 86% of its kinetic energy on S and 12% on Ge, and moves the atoms mostly along a. S moves furthest. So the crystal, as calculated, would distort at 0 K, unless zero-point motion prevents it. Heat can make such a structure stable, which harmonic phonons can't show."]}, "run_times": {"this_property": ["Our DFT code, r²SCAN single point (8 atoms, 512 k-points): 64 s on 4 vCPUs (Intel Xeon).", "Our DFT code, r²SCAN single point, 64 runs: from 12 s (8 atoms, 512 k-points) to 69 s (16 atoms, 256 k-points) on 16 vCPUs, summing to 37 min.", "phonopy, phonon spectrum and thermal properties from given force constants (8 atoms): 2 s on 4 vCPUs (AMD EPYC).", "phonopy, phonon density of states from given force constants (8 atoms): 2 s on 4 vCPUs (AMD EPYC).", "Together these used 9.8 vCPU-hours."]}}